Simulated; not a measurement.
{"film": "amorphous Ga–Zn oxide (Ga:Zn = 2:1)", "defect": "one added H", "series": "Added H atoms in amorphous Ga–Zn oxide (Ga:Zn = 2:1), from site to site", "method": "Plane-wave PAW DFT in our DFT code, at the one k-point (¼, ¼, ¼) and at the film's own fixed lattice. r²SCAN found the structures, with the middle of a smooth cutoff at 330 eV in the searches and then at 540 eV. HSE06, DD-PBE0 and HISS are single points at those structures, at 510 eV. DD-PBE0 has 1/ε∞ = 0.313 of exact exchange, by the film's calculated ε∞, and HISS is a double range-separated hybrid. An even number of electrons was relaxed without spin, and then tested for a lower magnetic state in r²SCAN, but in the hybrids only at saddles with a narrow gap. \"HSE06, relaxed\" is no single point, but has each structure converged again in HSE06. At each charge DFT relaxed starting structures about the site, and for a full shell that stayed there a learned potential proposed more. The lowest form at the site was taken, which needn't be the lowest in the cell. Where hops were searched, it then settled, step by step, into any lower minimum that it reaches with its electrons kept, either over less than 0.2 eV or, if that minimum is no hop away, by a way no higher than its lowest hop. Values are for the settled form unless they say otherwise. H was searched throughout one sphere, of radius 3.5 Å about an O, so its forms lie at different places. At +1 it's a hydroxyl. At −1 it was searched as H⁻ on metal, and separately as a hydroxyl beside two electrons that metals trap within 4.2 Å of the H, and a level takes the lower of those in each method unless it says otherwise. That second search mostly began by drawing two metals together as the O between them made way. It had no learned potential, hops or settling, so how fast its form arises is unknown, and charge 0 wasn't started from it. A formation energy has the Fermi level at the conduction edge, counts O from ½O₂ and H from ½H₂ at rest, and has Kumagai and Oba's correction for a charge's images. A level (q/q′) is the Fermi level at which those charges tie. Levels are counted from the same method's conduction edge in the perfect cell, with its atoms at rest, so a negative one is in the gap and a positive one in the band. That edge is at Γ, from a 2×2×2 mesh. Electrons that spread over more than a quarter of the atoms are the band's, and give no value. Atoms' shares and charges, lengths and harmonic wavenumbers are r²SCAN's. A free energy adds the ideal gas and three modes for each atom that comes or goes, and no other change in the film's vibrations or edges. To see whether the glass itself had relaxed, each full shell's form was undone, with any missing O put back in the best of up to 25 holes. A form one hop away wasn't, and may include such a gain. It's the end of one of the lowest few hops, and others may end lower. In, Ga and Zn count as bonded to O within 2.65, 2.35 and 2.5 Å, and to H within 2.45, 2.2 and 2.25. A bond to O is broken or made if it passes that by 0.15 Å on both sides. Coordinates are in Å from the O, the vacant site, the H or the middle of two H.", "film's_making": "The film is modelled by 8 cubic, periodic and stoichiometric cells of 168 atoms, with no surface and no hydrogen of their own. A learned potential cooled each from a melt, at 10 K/ps from 1,900 to 700 K, at no pressure. r²SCAN relaxed the cells to zero pressure, though a cube keeps a shear stress of about 1 GPa, and aged them: it put a vacancy (neutral, and +2) or a proton at each O, or a hydride beside each metal atom, relaxed, undid that and relaxed again, and kept any form that was over 0.04 eV lower with no O–O or metal–metal bond. A wider search can still find lower ones. A sputtered or ALD film isn't made so, and its structure may differ.", "known_errors": "At 34 sites r²SCAN's search was repeated with twice the effort and another seed. Of their 60 forms, 49 kept their energy within 0.05 eV. Seven came out lower, by up to 0.4 eV (about 30% of r²SCAN's gap), and four higher, by up to 0.75. Forms in five compositions were relaxed again in cells eight times as large, in r²SCAN at the lower cutoff and with no new search. Some bare vacancies then gave their electrons to the band, and fell by 0.4 to 1.5 eV (30% of r²SCAN's gap or more), so the small cell can hold forms that a film wouldn't. They were all three neutral ones whose filled level lay within 0.3 eV of the conduction edge, three of 13 from there to 0.7, and seven of nine at +1 within 0.6, but none of 13 deeper forms. With electrons kept at the defect, 39 levels moved by 0.05 eV (root mean square; 4% of that gap), and 81 formation energies by 0.06, but 20 others, in which more than five atoms move over 0.5 Å, by 0.18 (15%). At the same structures, 16 r²SCAN levels differed in VASP by 0.04 eV, and 40 formation energies by 0.07 (root mean squares; 3 and 5% of the gap). From each method's conduction edge, 29 levels lay on average 0.57 eV higher in r²SCAN than in the RPA with G₀W₀'s edge, and 0.40 higher in HSE06 (19 and 14% of G₀W₀'s gap). DD-PBE0's and HISS's differed from the RPA's by 2 and 5% of it (root mean squares), though their gaps are 17% wider. Those tests were made before the hydroxyl was searched at −1. With about twice the starts its energy stayed within 0.05 eV at 17 of 24 sites, fell at six, by up to 0.3 eV (about 25% of r²SCAN's gap), and rose at one, by 0.4. A site then also starts from the whole cell's other minima, which lowered about one in eight, by a median of 0.3 eV and up to 1.2. Others may be missed by as much. In cells eight times as large, 20 forms with two electrons trapped beside one H were relaxed again too. Five of the nine whose filled level lay over r²SCAN's conduction edge or within 0.3 eV of it gave them to the band, but none of 11 deeper ones. With their electrons kept, their levels moved by 0.05 eV (root mean square; 3% of r²SCAN's gap). With the hydroxyl, 13 r²SCAN levels differed in VASP by 0.02 eV (2% of the gap), and 11 lay on average 0.57 eV over the RPA's, HSE06's 0.36 over, DD-PBE0's 0.04 under and HISS's 0.06 over (19, 12, 1 and 2% of G₀W₀'s gap). The correction for images puts its whole charge at the H, which by a model of two point charges lowers its level by about 0.02 eV.", "lab_check": "We found no measured thermodynamic level or formation energy of this defect in an amorphous film, so those and their trends with composition are unchecked. r²SCAN and HSE06 make H a shallow donor in crystalline ZnO, In₂O₃ and β-Ga₂O₃, as H or muonium is observed to be, while DD-PBE0 and HISS put its (+1/−1) level 0.3 eV under β-Ga₂O₃'s conduction edge. In dense amorphous InGaZnO₄ each method makes the lowest H⁺ stabler than the lowest H⁻ up to the conduction edge, in all eight cells, and in HSE06 no neutral atom was stable at any of 58 sites, as measured carriers and muons imply. A hydroxyl beside two trapped electrons, which was searched after that check, is stabler than the cell's lowest H⁺ at the edge in one of them in DD-PBE0 and HISS, and in none in r²SCAN or HSE06. With no bar set, H⁻'s filled level there (at the 50 or so sites where it stood out from the valence band) was on average 27% shallower in HSE06 than a measured state that grows with H but may be OH's, and 3 to 6% deeper in HISS and DD-PBE0. Five of hydrogen's harmonic wavenumbers in crystalline ZnO and In₂O₃ were 5.3% from measured ones in r²SCAN (root mean square, with the stretches' anharmonicity taken out), which just misses our bar of 5%. HSE06's gap of amorphous InGaZnO₄ is 21% under measured ones, and DD-PBE0's and HISS's are 8 to 9% over.", "cell": {"atoms": "Ga48 Zn24 O96", "side_Å": 12.8, "film's_density_g/cm³": 5.08}, "site": "cell 4, site 160, an O that was chosen at random, apart from its cell's others", "cell's_gap_eV": {"r²SCAN": 1.93, "HSE06": 3.16, "DD-PBE0": 4.5, "HISS": 4.12, "HSE06, relaxed": 3.23}, "calculated_static_permittivity_in_the_correction": 10.4, "charges": [{"charge": "+1", "starting_structures": "53, of which 11 went to another place or bonding", "hydrogen_is": "a hydroxyl", "hydrogen": [{"nearest_O_Å": 1.053, "next_O_Å": 1.44, "between_those_O_Å": 2.49, "nearest_O's_metals": "Ga at 1.85 Å (4 O), Ga at 1.87 Å (4 O)", "Bader_charge_e": 0.65}], "from_the_chosen_site_Å": 2.81, "film's_change": {"furthest_move": "Ga by 1.40 Å", "move_over_0.5_Å": "1 Ga, 5 O and 4 Zn", "bonds_broken": "1 Ga–O and 2 Zn–O", "bonds_made": "2 Ga–O and 3 Zn–O"}, "atoms_within_3.5_Å_xyz": "H 0.00 0.00 0.00; O -0.07 1.03 0.21; O 0.16 -1.36 -0.44; Ga 0.58 1.63 -1.41; Ga 0.95 1.38 1.73; Ga -0.91 -2.39 0.61; O 2.10 0.60 -1.76; O -0.77 1.21 -2.54; O 0.43 0.20 3.00; Ga 0.97 -2.30 -1.77; O 2.63 1.05 1.17; O -3.10 0.23 -0.37; O -1.94 -1.74 1.95; Zn -1.56 -0.16 2.95; O -2.02 1.62 2.16; Ga -2.56 1.04 -2.03", "H's_wavenumbers_cm⁻¹": [2182, 1344, 1088], "formation_energy_eV": {"r²SCAN": -0.52, "HSE06": -0.24, "DD-PBE0": 0.3, "HISS": 0.13, "HSE06, relaxed": -0.21}, "of_which_the_images'_correction_in_r²SCAN_eV": 0.11, "a_lower_form_one_hop_away": {"hop": "the proton moves to another O", "barrier_in_r²SCAN_eV": 0.92, "formation_energy_eV": {"r²SCAN": -0.54, "HSE06": -0.35, "DD-PBE0": 0.14, "HISS": -0.15, "HSE06, relaxed": -0.33}}}, {"charge": "0", "searched_without": "any start from the hydroxyl beside trapped electrons, which with one electron may be a form too, and the lowest", "starting_structures": "2, of which 1 trapped their charge elsewhere in the film and 1 gave electrons to the conduction band", "no_form": "r²SCAN found none here, and the hybrids weren't tried."}, {"charge": "−1", "searched_as": "H⁻ on metal", "starting_structures": "45, of which 6 went to another place or bonding", "hydrogen_is": "H on metal", "hydrogen": [{"nearest_O_Å": 2.443, "its_metals": "Zn at 1.65 Å (3 O), Ga at 1.69 Å (4 O)", "Bader_charge_e": -0.43}], "from_the_chosen_site_Å": 3.16, "film's_change": {"furthest_move": "O by 1.49 Å", "move_over_0.5_Å": "2 O and 2 Zn", "bonds_broken": "3 Zn–O", "bonds_made": "2 Zn–O"}, "atoms_within_3.5_Å_xyz": "H 0.00 0.00 0.00; Zn -1.07 0.83 0.95; Ga 1.22 0.94 -0.68; O 2.15 0.55 1.02; O -0.03 0.90 -2.36; O -2.39 1.18 -0.40; O 0.93 -2.52 0.74; Ga 1.98 -1.27 1.60; O -2.04 -0.44 2.08; Ga -1.90 0.88 -2.15; O 0.19 -2.01 -2.25; O -0.19 2.17 2.15; O 1.10 2.77 -0.70; O 2.83 0.35 -1.42; Ga 1.18 -2.97 -1.06; O -1.75 -2.89 -0.32; O 1.14 -0.51 3.16; Zn 1.59 1.45 2.68; Ga 0.44 -0.62 -3.40", "H's_wavenumbers_cm⁻¹": [1598, 1139, 840], "formation_energy_eV": {"r²SCAN": 0.57, "HSE06": 0.41, "DD-PBE0": -0.09, "HISS": 0.2, "HSE06, relaxed": 0.39}, "of_which_the_images'_correction_in_r²SCAN_eV": 0.1, "to_add_for_a_free_energy_eV": {"for its H, against 0.05 bar of H₂": {"100 °C": 0.34}}}, {"charge": "−1", "searched_as": "a hydroxyl beside two trapped electrons", "starting_structures": "85, of which 15 gave electrons to the conduction band, 6 went to another place or bonding and 2 trapped their charge elsewhere in the film", "hydrogen_is": "a hydroxyl", "hydrogen": [{"nearest_O_Å": 1.008, "next_O_Å": 1.65, "between_those_O_Å": 2.65, "nearest_O's_metals": "Ga at 2.00 Å (4 O), Zn at 2.01 Å (4 O), Ga at 2.19 Å (3 O)", "Bader_charge_e": 0.63}], "trapped_electrons": {"of_the_highest_filled_level": "Ga with 3 O has 26% (and gains 0.78 e), Zn with 3 O has 21% (and gains 0.41 e)", "closest_of_those_metals": "Ga–Zn at 2.39 Å, against 4.50 in the perfect film"}, "from_the_chosen_site_Å": 2.29, "film's_change": {"furthest_move": "Ga by 1.37 Å", "move_over_0.5_Å": "1 Ga, 1 Zn and 4 O", "bonds_broken": "1 Ga–O and 1 Zn–O"}, "atoms_within_3.5_Å_xyz": "H 0.00 0.00 0.00; O 0.25 0.49 0.84; O -0.29 -1.00 -1.29; Ga 0.64 -2.38 -0.47; Zn -1.37 1.44 1.54; Ga 1.30 -0.70 2.06; O 0.54 -2.22 1.39; Ga -0.03 0.20 -2.71; Ga 1.69 2.14 0.72; O -0.65 1.85 -2.08; O 2.74 1.25 -0.51; O -2.27 -2.25 0.31; O -2.72 1.72 0.19; Zn -2.29 -1.69 -1.54; Ga -2.42 1.62 -1.62; O 2.39 -2.13 -0.98; O 0.60 3.42 -0.05", "H's_wavenumbers_cm⁻¹": [2883, 1237, 1000], "trapped_electrons'_Kohn–Sham_level_eV": {"r²SCAN": -1.23, "HSE06": -1.99, "DD-PBE0": -3.17, "HISS": -2.6, "HSE06, relaxed": -2.01}, "formation_energy_eV": {"r²SCAN": 0.32, "HSE06": 0.12, "DD-PBE0": -0.35, "HISS": -0.03, "HSE06, relaxed": 0.08}, "of_which_the_images'_correction_in_r²SCAN_eV": 0.14, "relaxed_at_+1,_in_r²SCAN_at_the_lower_cutoff": {"over_the_form_given_at_+1_eV": 0.91, "film's_furthest_atom_from_its_first_place_Å": 1.06}}], "level_(+1/−1)_from_the_conduction_edge_eV": {"r²SCAN": 0.42, "HSE06": 0.18, "DD-PBE0": -0.33, "HISS": -0.08, "HSE06, relaxed": 0.14}, "that_level_with_each_form_at_−1_eV": {"searched as H⁻ on metal": {"r²SCAN": 0.54, "HSE06": 0.32, "DD-PBE0": -0.2, "HISS": 0.04, "HSE06, relaxed": 0.3}, "searched as a hydroxyl beside two trapped electrons": {"r²SCAN": 0.42, "HSE06": 0.18, "DD-PBE0": -0.33, "HISS": -0.08, "HSE06, relaxed": 0.14}}, "that_level_with_the_lower_forms_one_hop_away_eV": {"r²SCAN": 0.43, "HSE06": 0.23, "DD-PBE0": -0.25, "HISS": 0.06, "HSE06, relaxed": 0.21}, "stable_charge_at_the_conduction_edge,_before_any_hop": {"r²SCAN": "+1", "HSE06": "+1", "DD-PBE0": "−1", "HISS": "−1", "HSE06, relaxed": "+1"}, "those_methods_agree_on_it": false, "notes": ["In HISS, the other charge is the stable one after that hop."], "note_on_the_runs": "A run of rough relaxations has up to four, with the time of all and the steps of the longest.", "run_times": ["rough r²SCAN relaxations of a search, in our DFT code, 28 runs (168 to 169 atoms): 116 to 1,567 s each on 4 vCPUs (AMD EPYC, Intel Xeon).", "relaxations with a learned potential, and not DFT, 2 runs (169 atoms): 7 s each on one shared H100.", "rough r²SCAN relaxations of a search, in our DFT code, 27 runs (168 to 169 atoms): 11 to 53 s each on one H100.", "r²SCAN relaxation and single point, in our DFT code, 4 runs (168 to 169 atoms): 14 to 19 s each on one H100.", "single points in HSE06, DD-PBE0, HISS, with the search for lower states, in our DFT code, 3 runs (169 atoms): 42 to 53 s each on one H100.", "HSE06 relaxation and single point, in our DFT code, 3 runs (169 atoms): 21 to 27 s each on one H100.", "r²SCAN force constants by finite differences, in our DFT code, 3 runs (169 atoms): 385 to 600 s each on 8 vCPUs (AMD EPYC 9755).", "the molecule H₂ in each method, in our DFT code (2 atoms): 56 s on one H200.", "rough r²SCAN relaxations of a search, in our DFT code (168 atoms): 7 s on one H200.", "r²SCAN relaxation and single point, in our DFT code (168 atoms): 10 s on one H200.", "single points in HSE06, DD-PBE0, HISS, with the search for lower states, in our DFT code (168 atoms): 38 s on one H200.", "HSE06 relaxation and single point, in our DFT code (168 atoms): 18 s on one H200.", "single points in r²SCAN, HSE06, DD-PBE0, HISS, with the search for lower states, in our DFT code (168 atoms): 110 s on one H200.", "single points in HSE06, with the search for lower states, in our DFT code (168 atoms): 33 s on one H200."]}